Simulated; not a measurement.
{"formula": "ZnGeAsP", "space_group": "Cc", "property": "point defect", "of": {"defect": "Li on Zn's site"}, "method": {"name": "HSE06 supercell at one k-point, with the atoms held where r²SCAN left them after a search in PBEsol, and corrected for its size", "program": "VASP 6.6.1, with our DFT code for the band gap and the permittivities, and pydefect 0.10.1 for the correction"}, "notes": ["Charges from +1 to −1 were calculated, in a supercell of 48 atoms whose images lie 10.3 Å apart. There, at one mean-value k-point, away from Γ, VASP relaxed eight defect structures with PBEsol, and then, with r²SCAN, the best at each charge that the defect held. A relaxation stops, often at its first step in the second functional, once it is predicted to gain under 4 meV more in the first or 8 meV in the second, and that gain is counted. One that runs out of steps may have up to 50 meV left. The size correction (after Kumagai and Oba) uses a static permittivity of 13.3 to 13.7 by axis.", "Only the nearest neighbours are listed, so longer bonds may be left out.", "A shallow level's depth isn't the hybrid's own, since the model takes its mass and permittivity from the study in r²SCAN.", "The remaining notes are on the crystal's structure and ground state.", "The gap in r²SCAN is typically 20 to 30% too narrow, by our tests."], "caution": "Some of these results are doubtful; see the notes after them.", "structure": {"cell": {"a": 7.87, "b": 7.863, "c": 6.72, "beta": 125.5}, "sites": [["Zn", "4a", 0, 0.1345, 0], ["Ge", "4a", 0.0136, 0.3798, 0.5001], ["As", "4a", 0.1341, 0.1245, 0.7501], ["P", "4a", 0.1317, 0.3781, 0.2505]], "relaxed_in": "r²SCAN", "starting_structure": "a calculated one from the Open Quantum Materials Database"}, "values": {"host_band_gap_eV": 1.61, "stable_charges": [0, -1], "transition_levels": [{"charges": "0/-1", "above_valence_band_eV": 0.03, "below_conduction_band_eV": 1.58, "kind": "shallow acceptor"}]}, "ground_state": {"method": "r²SCAN", "program": "our DFT code", "energy_above_hull_meV_per_atom": 3, "magnetic_order": "none"}, "notes_on_the_results": {"notes": ["VASP then ran HSE06 on two of the defect's structures and on the perfect cell, with the atoms held. Those are the states that were stable in r²SCAN or might become so, and the hybrid hasn't tested any other charge. The valence-band top is the perfect cell's highest level, moved by r²SCAN's step from its k-point to the true top, and the gap of 1.6 eV is HSE06's by our DFT code.", "As the Fermi level rises through the gap, the defect's charge goes from 0 to −1. (0/−1) is shallow: no deeper state of its hole was found, and a hydrogen-like model with a calculated band mass of 0.34 free-electron masses binds it by roughly 0.025 eV. No positive state was found to be stable in the gap.", "Counting from the valence-band top, the study from r²SCAN's energies, in the same gap, has (0/−1) shallow, about 0.025 eV from the valence-band top by a hydrogen-like model.", "At a charge of −1, it has 2 P at 2.37 Å and 2 As at 2.43 Å, where Zn had 2 P at 2.36 Å and 2 As at 2.45 Å.", "In HSE06 some of the charge is in a band at a charge of 0, so that state is left out.", "These further numbers aren't settled. A state at a charge of 0 isn't counted, since some of the charge is in a band. If it is counted, then by HSE06's own states, at 0 and −1, (0/−1) lies 0.06 eV above the valence-band top. The energy of so spread a hole depends on the cell. At its one k-point, the perfect crystal's highest filled level lies 0.24 eV below the valence-band top, and the hole gains up to 0.13 eV by exchange with itself."], "on_the_method": {"known_error": "Only two deep acceptors' levels were checked, which were 0.06 and 0.13 eV deeper than measured."}}, "run_times": {"this_property": ["Our DFT code, r²SCAN single point (8 atoms, 60 k-points): 8 s on 4 vCPUs (AMD EPYC).", "Our DFT code, HSE06 single point with band energies (8 atoms, 100 k-points, bands at 3 k-points): 98 s on 16 vCPUs (AMD EPYC).", "Our DFT code, r²SCAN single point with band energies (8 atoms, 128 k-points, bands at 4 k-points): 13 s on 4 vCPUs (AMD EPYC).", "Our DFT code, r²SCAN DFPT Γ-point phonons, permittivity and Born charges with their ground state (8 atoms, 128 k-points, 432-point k-mesh for the density and further k-points of its own for the field's response): 1.7 min on 16 vCPUs (AMD EPYC).", "pydefect, finite-size charge corrections, 8 runs: 2 s each on 4 vCPUs (AMD EPYC), summing to 16 s.", "Its runs, timed or not, include those on the perfect crystal, and the semilocal search for the defect's structures."]}}